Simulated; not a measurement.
{"formula": "Ba2SmInSe5", "space_group": "Cmc2_1", "property": "formation and cohesive energy", "units": {"formation energy": "eV per atom"}, "notes": ["The measured volume is a single paper's, mostly at room temperature, and other papers' can differ from it by 1 or 2%.", "These energies are for 0 K, without zero-point motion, and without spin–orbit coupling unless their method names it.", "The starting structure is a measured one from the Crystallography Open Database, with 18 atoms in the primitive cell.", "Our PAW files hold the 4f electrons of Sm in the core, as those of a trivalent ion, so its 4f moments and levels are left out unless a method treats that shell by name.", "A method without structure_from relaxed the crystal itself. Its time sums all of its runs on this crystal, with any search of magnetic orders. A method with structure_from starts from that ground state, whose runs its time leaves out, and so does one with relaxed_again_from, which then relaxes the crystal by its own method. Runs on elements and free atoms, which many crystals share, are mostly left out too. Machines differ, so like runs' times can differ severalfold. K-points are counted before symmetry."], "calculated": {"the local density approximation": [{"method": "LDA", "program": "our DFT code", "notes": ["Its PAW files were made for PBE, and in tests two programs' LDA formation energies typically differed by 0.01 eV per atom, and by 0.02 in oxides."], "values": {"formation energy": -1.66}, "volume_above_measured_percent": -4.9, "vCPU_hours": 0.85, "longest_run": "Our DFT code, LDA relaxation (18 atoms, 20 k-points, 8 steps): 4.3 min on 4 vCPUs (Intel Xeon)"}], "GGAs": [{"method": "AM05", "program": "VASP 6.6.1", "values": {"formation energy": -1.624}, "volume_above_measured_percent": 0.8}, {"method": "BLYP", "program": "our DFT code", "values": {"formation energy": -1.697}, "volume_above_measured_percent": 12.9, "vCPU_hours": 0.71, "longest_run": "Our DFT code, BLYP relaxation (18 atoms, 20 k-points, 9 steps): 2.4 min on 4 vCPUs (AMD EPYC)"}, {"method": "PBE", "program": "VASP 6.6.1", "values": {"formation energy": -1.645}, "volume_above_measured_percent": 5.3}, {"method": "PBE", "program": "our DFT code", "values": {"formation energy": -1.647}, "volume_above_measured_percent": 5.1, "vCPU_hours": 0.82, "longest_run": "Our DFT code, PBE relaxation (18 atoms, 20 k-points, 6 steps): 3.5 min on 4 vCPUs (Intel Xeon)"}, {"method": "PBEsol", "program": "our DFT code", "values": {"formation energy": -1.645}, "volume_above_measured_percent": -1.5, "vCPU_hours": 0.77, "longest_run": "Our DFT code, PBEsol relaxation (18 atoms, 20 k-points, 8 steps): 4.5 min on 4 vCPUs (Intel Xeon)"}, {"method": "PBEsol", "program": "VASP 6.6.1", "values": {"formation energy": -1.642}, "volume_above_measured_percent": -1.3}, {"method": "revPBE", "program": "our DFT code", "values": {"formation energy": -1.603}, "volume_above_measured_percent": 9.2, "vCPU_hours": 0.48, "longest_run": "Our DFT code, revPBE relaxation (18 atoms, 20 k-points, 7 steps): 1.9 min on 4 vCPUs (AMD EPYC)"}, {"method": "RPBE", "program": "our DFT code", "values": {"formation energy": -1.592}, "volume_above_measured_percent": 10.8, "vCPU_hours": 0.77, "longest_run": "Our DFT code, RPBE relaxation (18 atoms, 20 k-points, 7 steps): 2.0 min on 4 vCPUs (AMD EPYC)"}], "GGAs with dispersion forces": [{"method": "BEEF-vdW", "program": "VASP 6.6.1", "values": {"formation energy": -1.681}, "volume_above_measured_percent": 7.3}, {"method": "optB86b-vdW", "program": "VASP 6.6.1", "values": {"formation energy": -1.692}, "volume_above_measured_percent": 0.9}, {"method": "optB88-vdW", "program": "VASP 6.6.1", "values": {"formation energy": -1.727}, "volume_above_measured_percent": 2.8}, {"method": "PBE+D3", "program": "our DFT code", "values": {"formation energy": -1.672}, "volume_above_measured_percent": -0.2, "vCPU_hours": 1.0, "longest_run": "Our DFT code, PBE+D3 relaxation (18 atoms, 20 k-points, 8 steps): 4.5 min on 4 vCPUs (Intel Xeon)"}, {"method": "rev-vdW-DF2", "program": "VASP 6.6.1", "values": {"formation energy": -1.682}, "volume_above_measured_percent": 1.2}, {"method": "revPBE+D3", "program": "our DFT code", "values": {"formation energy": -1.672}, "volume_above_measured_percent": -1.2, "vCPU_hours": 0.46, "longest_run": "Our DFT code, revPBE+D3 relaxation (18 atoms, 20 k-points, 8 steps): 2.1 min on 4 vCPUs (AMD EPYC)"}, {"method": "rVV10", "program": "VASP 6.6.1", "values": {"formation energy": -1.651}, "volume_above_measured_percent": 5.0}, {"method": "vdW-DF-cx", "program": "VASP 6.6.1", "values": {"formation energy": -1.68}, "volume_above_measured_percent": -0.9}, {"method": "vdW-DF2", "program": "VASP 6.6.1", "values": {"formation energy": -1.717}, "volume_above_measured_percent": 12.9}, {"method": "vdW-DF3-opt2", "program": "VASP 6.6.1", "values": {"formation energy": -1.679}, "volume_above_measured_percent": 0.4}], "meta-GGAs": [{"method": "LAK", "program": "VASP 6.6.1", "values": {"formation energy": -1.876}, "volume_above_measured_percent": 8.4}, {"method": "MS2", "program": "VASP 6.6.1", "values": {"formation energy": -1.748}, "volume_above_measured_percent": 2.3}, {"method": "revTPSS", "program": "VASP 6.6.1", "notes": ["In our tests this functional took one or more elements, which it isn't run on, to energies that seem too low by over 0.1 eV per atom. A compound could do the same."], "values": {"formation energy": -1.737}, "volume_above_measured_percent": 2.1}, {"method": "SCAN", "program": "VASP 6.6.1", "values": {"formation energy": -1.875}, "volume_above_measured_percent": 3.3}], "hybrid functionals": [{"method": "B3LYP", "program": "our DFT code", "values": {"formation energy": -1.902}, "volume_above_measured_percent": 10.2, "vCPU_hours": 7.5, "longest_run": "Our DFT code, B3LYP relaxation (18 atoms, 10 k-points, 8 steps): 18 min on 16 vCPUs (Intel Xeon)"}, {"method": "HSE06+D3", "program": "our DFT code", "values": {"formation energy": -1.928}, "volume_above_measured_percent": -3.2, "vCPU_hours": 5.6, "longest_run": "Our DFT code, HSE06+D3 relaxation (18 atoms, 10 k-points, 7 steps): 15 min on 16 vCPUs (Intel Xeon)"}, {"method": "HSEsol", "program": "our DFT code", "values": {"formation energy": -1.874}, "volume_above_measured_percent": -0.6, "vCPU_hours": 5.8, "longest_run": "Our DFT code, HSEsol relaxation (18 atoms, 10 k-points, 7 steps): 16 min on 16 vCPUs (Intel Xeon)"}]}, "without_a_value": [{"methods": ["HSE06 in VASP"], "why": "Our set-up doesn't run it."}, {"methods": ["r²SCAN in ABINIT"], "why": "Our set-up doesn't run it."}, {"methods": ["r²SCAN-L in VASP"], "why": "Our set-up doesn't run it."}, {"methods": ["OFR2 in VASP"], "why": "Our set-up doesn't run it."}], "notes_on_the_results": {"notes_on_several_methods": [{"methods": ["PBE+D3", "revPBE+D3", "rVV10", "HSE06+D3"], "note": "Its formation energy is from bcc Ba (space group Im-3m), rhombohedral Sm (space group R-3m), fcc In (space group Fm-3m, not its usual form) and trigonal Se (space group P3_121)."}]}}